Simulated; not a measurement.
{"formula": "SrAg2BSe4", "space_group": "I222", "property": "plasma frequency and Fermi velocity", "method": {"name": "r²SCAN", "program": "The DFT code and BoltzTraP2 26.3.1", "known_error": "In our tests on 28 metals, its plasma frequencies missed the measured ones by 13% in the median and were mostly too high, most of all in the magnets Fe and FeSn, at 1.7 and 2.6 times the measured."}, "notes": ["BoltzTraP2 interpolated the bands from 216 irreducible k-points. The sums over the Fermi surface are at 300 K, without spin–orbit coupling. The plasma frequency is Drude's, unscreened. All electrons are taken to have one mean free path λ, which isn't calculated. Correlations that make electrons heavier are left out."], "structure": {"cell": {"a": 6.808, "b": 6.873, "c": 7.667}, "sites": [["Ag", "4i", 0, 0, 0.2029], ["Sr", "2b", 0.5, 0, 0], ["B", "2d", 0, 0.5, 0], ["Se", "8k", 0.1823, 0.3235, 0.8537]], "relaxed_in": "r²SCAN", "starting_structure": "a calculated one from the Alexandria database"}, "values": {"plasma_frequency_eV": 2.23, "rms_fermi_velocity_1e5_m_per_s": 3.38, "resistivity_times_mean_free_path_1e-16_ohm_m2": 38.4, "lowest_plasma_frequency_eV": 2.09, "highest_plasma_frequency_eV": 2.38, "resistivity_times_mean_free_path_along_best_axis_1e-16_ohm_m2": 33.8, "resistivity_times_mean_free_path_along_worst_axis_1e-16_ohm_m2": 42.0}, "ground_state": {"method": "r²SCAN", "program": "dft", "energy_above_hull_meV_per_atom": 6, "magnetic_order": "none"}, "notes_on_the_results": {"notes": ["The plasma frequency is 2.38 eV along b, 2.21 along c and 2.09 along a, with a root mean square of 2.23. On their own k-mesh, these sums have 0.37 states per eV and atom at the Fermi level.", "The resistivity times λ is 33.8 × 10⁻¹⁶ Ω m² along b, 40.3 along c and 42.0 along a, with a harmonic mean of 38.4."]}, "run_times": {"this_property": ["r²SCAN single point with band energies (8 atoms, 256 k-points, bands at 74 k-points): 25 s on 4 vCPUs (AMD EPYC).", "r²SCAN single point with band energies, 2 runs (8 atoms, 256 k-points): 21 s (bands at 216 k-points) and 27 s (bands at 320 k-points) on 16 vCPUs.", "BoltzTraP2, band interpolation and Boltzmann transport, 2 runs (8 atoms, 3 bands): 3 s (74 irreducible k-points) and 3 s (216 irreducible k-points) on 4 vCPUs (Intel Xeon).", "Together these used 15 vCPU-minutes."]}}